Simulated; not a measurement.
{"material": "amorphous CaGeO₃ on 4H-SiC", "family": "amorphous insulators on GaN and silicon carbide", "design": {"channel": "4H-SiC", "host": "Ca", "guest": "Ge", "share": 0.5, "nitrogen": 0}, "what": "band alignment of amorphous CaGeO₃ on 4H-SiC(0001)", "method": "The line-up is the mean of 10 stacks in r²SCAN, and the insulator's edges are the median of 6 vibrating cells in dielectric-dependent PBE0. All were quenched with the learned potential PET-MAD. The channel's edges are HSE06's, with spin–orbit coupling. The code is our DFT code, but for the channel's lattice and spin–orbit shift and the permittivity, which are VASP's. The interfaces are abrupt, with no interlayer. A stack has a gap if r²SCAN gives it over 0.3 eV at its one k-point. The others are averaged in, and the barriers are unsound if they are the majority. The optical permittivity is from r²SCAN in VASP.", "check_against_measurements": {"summary": "Barriers for holes were compared with 18 photoemission values from three groups, mostly of simple oxides on GaN. A change of insulator within one group's values was 0.63 eV off, against 1.03 eV for predicting no change, but among the metal oxides alone it was hardly better than predicting no change. Barriers for electrons failed the same check (1.6 eV off, no better than no change), and oxynitrides, the interface's own dipole and the other properties are unchecked.", "properties": {"barrier for holes": {"bar": "missed, with an error in a change of 0.63 eV, where 0.5 was allowed and predicting no change gives 1.03", "least_change_taken_as_resolved": "0.65 eV"}}, "failed": {"barrier for electrons": "an error in a change of 1.63 eV, against a bar of 0.50 and 1.60 for predicting no change"}}, "known_limit": "Against 12 measured cases on GaN and SiC, ten of this method's conduction edges were within about 0.8 eV, as often high as low. MgO's was about 3 eV too low, and that of an oxide of Al and Ti 1.5 eV too high. So a change in the barrier for electrons between insulators was no better than predicting none.", "caveats": ["By our own rule, a cell is partly crystallised if its cations' strongest Bragg peak is over half a perfect crystal's. Glassy ones have 0.15 to 0.4 of it, and some lie between.", "The hybrid's gaps of these glasses can miss those of real films by about 2 eV either way. Silica's is 9.9 eV against a measured 8.9 (Afanas'ev and Stesmans, 2000), and MgO's barriers on GaN are 2.3 eV for holes and 0.1 for electrons, against a measured 1.2 and 2.8 (Supardan and colleagues, 2019)."], "percent_of_stacks_with_a_gap": 60.0, "channel_gap_ev": 3.137, "values": {"electron_barrier_ev": 0.291, "hole_barrier_ev": 2.631, "insulator_gap_ev": 6.059, "density_g_cm3": 3.575, "optical_permittivity": 2.9}, "standard_errors_of_sampling": {"electron_barrier_ev": 0.18, "hole_barrier_ev": 0.186, "insulator_gap_ev": 0.072, "density_g_cm3": 0.039, "optical_permittivity": 0.021}, "partly_crystallised_but_counted_with_the_rest": {"stacks": "0 of 10", "cells_of_the_glass": "0 of 6"}, "definitions": "The barrier for holes is the channel's valence edge less the insulator's, and that for electrons is the insulator's conduction edge less the channel's. By our own rule, the glass's valence edge passes over one filled level for every 20 anions, which in oxides usually puts it 0.2 to 0.7 eV under the highest, and with nitrogen can put it further. Its conduction edge passes over up to as many empty levels that are spread over fewer than ten atoms.", "run_times": ["r²SCAN and HSE06 on the channel's crystal in our DFT code (8 atoms): 8 s on 16 vCPUs (Intel Xeon).", "melt, quench and vibrations of the glass with PET-MAD, 6 runs (115 atoms): 1,063 to 2,208 s each on 4 vCPUs (AMD EPYC, Intel Xeon).", "r²SCAN relaxation of the glass in our DFT code, 6 runs (115 atoms): 209 to 1,863 s each on 16 vCPUs (Intel Xeon).", "levels of the glass in our DFT code, once with HSE06 and twice with dielectric-dependent PBE0, 6 runs (115 atoms): 537 to 1,108 s each on 16 vCPUs (Intel Xeon).", "melt and quench of the insulator on the channel with PET-MAD, 10 runs (285 atoms): 539 to 1,440 s each on 16 vCPUs (AMD EPYC, Intel Xeon).", "r²SCAN relaxation of the stack in our DFT code, 10 runs (381 atoms): 251 to 680 s each on 16 vCPUs (Intel Xeon)."]}